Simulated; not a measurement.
{"formula": "Ag4MgF7", "space_group": "C2/m", "property": "relaxed structure and formation energy", "method": {"name": "r²SCAN", "program": "dft", "known_error": "On oxides and halides in our tests, it missed measured formation enthalpies by 0.07 eV per atom and volumes by 1% on average. Its competing phases and elements may have used any of our builds. Put on one zero, their energies agreed within 0.13 meV per atom in nine of ten, but about one magnetic run in fifty ended in another state."}, "notes": ["The hull is built from a list of measured and predicted phases of these elements, in the same method. Most of those were relaxed by a learned potential and then loosely by DFT, which in a few left the potential's cell as it was.", "In our tests the cohesive energies of 22 transition metals missed by 0.4 eV per atom on average, and a compound carries its elements' errors in proportion.", "The states at the Fermi level are averaged over about 0.1 eV.", "A label such as Ag1 counts that element's sites, in the structure's order.", "The formation energy is relative to fcc Ag, hcp Mg and F₂ molecules.", "Our list of phases has no other structure of this formula, so none was compared.", "Without a U, r²SCAN can turn an insulating oxide or halide with moments into a metal.", "r²SCAN can give a metal moments that are too large, or that the real one lacks, and can choose the wrong order."], "caution": "Some of these results are doubtful; see the notes after them.", "values": {"formation_energy_eV_per_atom": -1.834, "energy_above_hull_meV_per_atom": 46, "cohesive_energy_eV_per_atom": 3.45, "band_gap_eV": 0.0, "states_at_fermi_level_per_eV_per_atom": 0.37, "unenhanced_sommerfeld_coefficient_mJ_per_K2_per_mol_of_atoms": 0.87, "density_g_per_cm3": 6.17, "volume_Å3_per_atom": 13.2, "magnetic_order": "ferromagnetic", "kind_of_order_is_decided_in_this_method": false, "net_moment_μB_per_formula_unit": 0.99, "dimensions_of_bonding": 3, "is_polar": false, "nearest_neighbours_Å": {"Mg–F": 1.88, "Ag–F": 2.24}, "neighbours": {"Ag1": "9 F (4 at 2.24 to 2.47 and 5 at 2.81 to 3.05 Å) and 2 Ag at 3.08 and 3.17 Å [1 more F at 3.28 Å]", "Ag2": "6 F (5 at 2.27 to 2.48 and 1 at 2.91 Å) and 3 Ag (1 at 2.76, 1 at 3.08 and 1 at 3.17 Å) [3 more F at 3.20 to 3.21 Å]", "Mg": "6 F (2 at 1.88, 2 at 1.97 and 2 at 2.02 Å) [MgF₆ octahedron, angles 87 to 93°]", "F1": "2 Mg at 1.88 Å (180° apart) and 4 Ag at 2.91 Å", "F2": "1 Mg at 1.97 Å and 2 Ag at 2.27 Å", "F3": "1 Mg at 2.02 Å and 4 Ag (2 at 2.47 and 2 at 2.48 Å)", "F4": "5 Ag (3 at 2.24 to 2.29 and 2 at 2.81 to 2.85 Å)"}, "shortest_distances_of_other_pairs_Å": {"Ag–Mg": 3.46, "Mg–Mg": 3.76}, "lowest_mixture_of_other_formulas": [{"formula": "Ag3F4", "space_group": "I-42d", "share_of_atoms": 0.583, "formation_energy_eV_per_atom": -1.241, "structure_is_by_analogy": true}, {"formula": "AgMgF3", "space_group": "R-3c", "share_of_atoms": 0.417, "formation_energy_eV_per_atom": -2.775, "structure_is_from": "the Materials Project"}], "energy_above_that_mixture_meV_per_atom": 46}, "structure": {"cell": {"a": 15.988, "b": 3.761, "c": 5.452, "beta": 104.96}, "sites": [["Ag", "4i", 0.3119, 0, 0.8369], ["Ag", "4i", 0.4111, 0, 0.4024], ["Mg", "2a", 0, 0, 0], ["F", "2b", 0, 0.5, 0], ["F", "4i", 0.0692, 0, 0.3565], ["F", "4i", 0.1136, 0, -0.0967], ["F", "4i", 0.2627, 0, 0.2958]], "relaxed_in": "r²SCAN", "before_relaxation": {"source": "a calculated one from the Alexandria database", "space_group": "C2/m", "cell": {"a": 15.574, "b": 3.761, "c": 6.878, "beta": 107.52}, "sites": [["Ag", "4i", 0.2921, 0, 0.7639], ["Ag", "4i", 0.4257, 0, 0.3186], ["Mg", "2a", 0, 0, 0], ["F", "2b", 0, 0.5, 0], ["F", "4i", 0.0091, 0, 0.2979], ["F", "4i", 0.1392, 0, 0.0628], ["F", "4i", 0.2917, 0, 0.3774]]}}, "notes_on_the_results": {"notes": ["DFT reaches this structure both by itself and after a learned potential has taken the relaxation's first steps. No distortion of lower symmetry was looked for, except any that an order of spins or orbitals brings, so the crystal may be unstable against one.", "The crystal's relaxation moved far from the starting structure.", "Through its 9 F, Ag1 shares faces with 4 Ag and 2 Mg, edges with 4 Ag, and corners with 10 Ag. Through its 6 F, Ag2 shares faces with 2 Ag, edges with 2 Ag and 2 Mg, and corners with 8 Ag (Ag–F–Ag 116 to 180°) and 2 Mg. Through its 6 F, Mg shares faces with 4 Ag, edges with 4 Ag, and corners with 4 Ag and 2 Mg (Mg–F–Mg 180°).", "The magnetic order is undecided, since the lowest states are too close to rank with confidence.", "Its Fermi level lies about 0.4 eV below a gap of about 1.2 eV, with 1 hole between them for every 12 atoms."]}, "run_times": {"relaxation_and_ground_state": ["The learned potential PET-MAD, first guess at the structure, which DFT may not use (12 atoms): 17 s on 4 vCPUs (AMD EPYC).", "r²SCAN single point, 3 runs (12 atoms): from 12 s to 17 s (both of those: 60 k-points, spin-polarised) on 4 vCPUs (AMD EPYC), summing to 43 s.", "r²SCAN single point, 38 runs (spin-polarised): from 8 s (12 atoms, 200 k-points, light settings) to 61 s (24 atoms, 400 k-points) on 16 vCPUs (AMD EPYC), summing to 9.9 min.", "r²SCAN relaxation, 5 runs (spin-polarised): from 9 s (12 atoms, 120 k-points, 2 steps) to 2.4 min (24 atoms, 400 k-points, 8 steps) on 16 vCPUs (AMD EPYC), summing to 5.7 min.", "r²SCAN single point with band energies, 2 runs (12 atoms, 800 k-points, spin-polarised): 25 s (bands at 21 k-points) and 37 s (bands at 372 k-points) on 16 vCPUs (AMD EPYC).", "Together these used 4.5 vCPU-hours."]}}